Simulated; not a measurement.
{"formula": "Cr3Sb(PO4)6", "space_group": "P1", "property": "orbital make-up of the electronic states", "method": {"name": "r²SCAN+U (U = 1 eV on Cr), with Löwdin's projections of the states", "program": "our DFT code", "known_error": "In our tests on eleven compounds of Cr to Ni, VASP's U, which acts on other orbitals than our DFT code's, gave the d states 1 to 9 points more of the valence edge, in one made the lowest empty state another band's, and moved the d states' centre up by up to 0.4 eV and the anion's p down by up to 0.6 in the five where those were compared, while another choice of orbitals often changes a share by 10 to 60% of itself."}, "notes": ["Our DFT code projects the states on free atoms' orbitals, made orthogonal by Löwdin's method, and our own script averages over energy, so counts and shares are approximate.", "A shell's centre is the mean energy of the middle 80% of its filled states, over all its element's atoms, and its marks are the means around their 10% and 90% points. Its count includes its share of the bonds, so a formally empty shell has one too.", "What a shell has below the lowest energy that is counted, as in the 2s bands of N, O and F, is left out, so its count can be short.", "Energies are from the valence-band top, and states are counted down to −12 eV, or −17 for Sb 5s. A shell may have gaps between its marks, so its centre is a mean and needn't be a level. Weight in a distant band can pull a mark far out, and the centre too.", "The U lowers the filled states of the shell that it acts on and raises the empty ones, so these figures depend on its size.", "The shares of the highest filled and the lowest empty state are means over any states that are degenerate with them. Those within 0.3 eV can differ, since a flatter band nearby can outweigh that state.", "The rest of the states lies in shells that aren't named, such as most elements' outer s, or in no orbital, as between the atoms. Most metals' empty p shells aren't projected on, so their neighbours' counts and shares take in part of that weight.", "These states are calculated without spin–orbit coupling, which would split Sb 5p.", "The remaining notes are on the crystal's structure and ground state.", "r²SCAN+U can choose the wrong magnetic order, or give one to a crystal that really has none.", "With a U, an order of the d orbitals can distort a crystal far more than it really does."], "caution": "The crystal's structure or ground state is in some doubt; see the notes after the results.", "structure": {"cell": {"a": 8.202, "b": 8.21, "c": 8.653, "alpha": 61.77, "beta": 61.89, "gamma": 60.07}, "sites": [["Cr", "1a", 0, 0, 0], ["Cr", "1a", 0.213, 0.2155, 0.3613], ["Cr", "1a", 0.4929, 0.4958, 0.5169], ["Sb", "1a", 0.7094, 0.7089, 0.8754], ["P", "1a", 0.1113, 0.3819, 0.6902], ["P", "1a", 0.3198, 0.8935, 0.1872], ["P", "1a", 0.3801, 0.8196, 0.6893], ["P", "1a", 0.6032, 0.3166, 0.1926], ["P", "1a", 0.8191, 0.1121, 0.6883], ["P", "1a", 0.8899, 0.6037, 0.1904], ["O", "1a", 0.0914, 0.4556, 0.217], ["O", "1a", 0.1281, 0.1895, 0.8488], ["O", "1a", 0.1663, 0.3512, 0.5097], ["O", "1a", 0.1789, 0.874, 0.1336], ["O", "1a", 0.1882, 0.832, 0.8465], ["O", "1a", 0.24, 0.0936, 0.2121], ["O", "1a", 0.2515, 0.467, 0.6683], ["O", "1a", 0.3481, 0.7322, 0.3656], ["O", "1a", 0.3477, 0.9805, 0.5087], ["O", "1a", 0.4564, 0.2414, 0.2101], ["O", "1a", 0.4686, 0.6166, 0.6645], ["O", "1a", 0.5203, 0.8821, 0.0295], ["O", "1a", 0.5356, 0.8455, 0.7213], ["O", "1a", 0.55, 0.3512, 0.3724], ["O", "1a", 0.5741, 0.517, 0.034], ["O", "1a", 0.6144, 0.2491, 0.6751], ["O", "1a", 0.7291, 0.5499, 0.3651], ["O", "1a", 0.8126, 0.1703, 0.1507], ["O", "1a", 0.8447, 0.1287, 0.8449], ["O", "1a", 0.8478, 0.8972, 0.7221], ["O", "1a", 0.871, 0.813, 0.1493], ["O", "1a", 0.8853, 0.5743, 0.0284], ["O", "1a", 0.8976, 0.5376, 0.7211], ["O", "1a", 0.9768, 0.1652, 0.5069]], "relaxed_in": "r²SCAN+U (U = 1 eV on Cr)", "starting_structure": "a calculated one from the Materials Project"}, "values": {"filled_shells": {"Cr 3d": {"electrons_per_atom": 3.9, "centre_eV": -3.51, "lower_mark_eV": -7.0, "upper_mark_eV": -0.3}, "Sb 5s": {"electrons_per_atom": 0.7, "centre_eV": -10.68, "lower_mark_eV": -11.3, "upper_mark_eV": -5.4}, "Sb 5p": {"electrons_per_atom": 1.1, "centre_eV": -7.32, "lower_mark_eV": -9.2, "upper_mark_eV": -3.4}, "P 3p": {"electrons_per_atom": 1.0, "centre_eV": -5.57, "lower_mark_eV": -7.4, "upper_mark_eV": -2.4}, "O 2p": {"electrons_per_atom": 5.0, "centre_eV": -3.34, "lower_mark_eV": -7.3, "upper_mark_eV": -0.8}}, "shares_within_0.3_eV_of_the_valence_band_top_percent": {"O 2p": 62, "Cr 3d": 34, "P 3p": 1, "the rest": 3}, "shares_within_0.3_eV_of_the_conduction_band_bottom_percent": {"O 2p": 52, "Cr 3d": 43, "P 3p": 1, "the rest": 4}, "shares_of_the_highest_filled_state_percent": {"O 2p": 63, "Cr 3d": 33, "P 3p": 1, "the rest": 3}, "shares_of_the_lowest_empty_state_percent": {"O 2p": 51, "Cr 3d": 44, "P 3p": 1, "the rest": 4}, "other_spins_edge_below_the_valence_band_top_eV": 0.48, "other_spins_edge_above_the_conduction_band_bottom_eV": 2.06, "top_and_bottom_have_opposite_spins": false}, "ground_state": {"method": "r²SCAN+U", "program": "our DFT code", "energy_above_hull_meV_per_atom": 48, "magnetic_order": "ferromagnetic"}, "notes_on_the_results": {"notes": ["The remaining notes are on the crystal's structure and ground state.", "The crystal's relaxation moved far from the starting structure.", "The crystal's relaxation began in space group R3 with 34 atoms in the primitive cell, and didn't keep that symmetry.", "The electrons with a U may settle in several states, and this is the lowest that a search found in this cell.", "In our tests on oxides of tetravalent or pentavalent Cr, so narrow a gap in r²SCAN with a U was typically a quarter of HSE06's. So it may be several times too narrow, though the only one that we could set against measurement was too wide."]}, "run_times": {"this_property": ["Our DFT code, r²SCAN+U single point with density of states (34 atoms, 100 k-points, 8×8×8 k-mesh for the density of states, spin-polarised): 11 min on 16 vCPUs (AMD EPYC)."]}}